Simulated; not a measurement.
{"property": "capture of carriers at a defect's level", "host": "monoclinic HfO₂", "formula": "HfO2", "space_group": "P2_1/c", "defect": "Y on a site of Hf next to an interstitial Cu", "symbol": "Y_Hf–Cu_i", "level": "(0/-1)", "series": ["Capture at the levels of Y_Hf–Cu_i in monoclinic HfO₂", "Capture at the (0/-1) level of Y_Hf in monoclinic HfO₂, alone and with a neighbouring defect", "Capture at the (0/-1) level of Cu_i in monoclinic HfO₂, alone and with a neighbouring defect"], "method": "Every value is calculated by DFT, and not measured, in our plane-wave PAW DFT code. Each is under its method's name: the screened hybrid HSE06; DD-r²SCAN, which is r²SCAN with a share of 1/ε∞ = 0.22 of unscreened exact exchange; the middle-range hybrid HISS; or plain r²SCAN, whose gap is too narrow. The cell has 144 sites, on r²SCAN's lattice, with one mean-value k-point and smooth cutoffs centred on 510 eV (HSE06 and HISS) and 540 eV (DD-r²SCAN and r²SCAN). Each charge's start came from a search of many sites, shapes and spins in r²SCAN and HSE06, on an earlier build. HSE06 relaxed those starts. To find two states that a downhill path joins, one charge's structure is then given the other charge and relaxed. Each method relaxed both states at those spins, and followed each along the line through the minima, with closed shells kept unpolarised. Lower electronic states were searched for at both minima's structures, and not at the other points. The points take a looser SCF tolerance than the default, which moved a test's energy by under 0.2 meV. Where the carrier leaves its orbital on the defect, the difference of the two curves is extended as a straight line. Levels have Kumagai and Oba's correction (Phys. Rev. B 89, 195205), and count from that method's own band edges. The ions beyond the cell are added, as a second vibration that a point charge displaces, to the relaxation energies, Huang–Rhys factors, light, barriers and cross-sections. Cross-sections follow Alkauskas, Yan and Van de Walle (Phys. Rev. B 90, 075202), on each method's anharmonic curves. All take HSE06's electron–phonon coupling with the bands within 26 meV of the edge, uncorrected for the cell's charge, and a point charge's Sommerfeld factor at HSE06's harmonic mean mass. That analysis is by our own code. There is no spin–orbit coupling, dispersion term, vibrational entropy or narrowing of the gap by vibrations.", "lab_check": {"result": "This kind missed most of the marks that were set before it was compared with measurements. Only its levels passed. The figures are HSE06's, mostly for Si, Ge and GaN, and no gate oxide or silicon nitride was checked.", "levels": "Passed in HSE06 and DD-r²SCAN, and missed in the other two. 55 of 57 were found, and missed by 0.13 eV on average (10% of the gap), and by up to 0.67. DD-r²SCAN's missed by 0.13, HISS's by 0.18 and r²SCAN's by 0.28. Differences within a host missed by 0.14 eV, which is 90% of their mean size, though those over 0.2 eV had the right sign in 93% of pairs. The only three in oxides (Ga₂O₃ and ZnO) were all about 0.4 eV too shallow (34 to 71% of their depth). HSE06's gaps of GaN and AlN are 8% too narrow, and the other hybrids' 5 to 16% too wide. Oxides' gaps may be further off.", "relaxation_energies": "Missed. 20 were too large by 0.17 eV on average (53% of the measured mean), as an offset and not a factor, and the other hybrids' were larger still. In GaN about 0.07 eV of that comes from how the measured ones are defined. Changes within a host were good to 28%, and those over 0.1 eV had the right sign in 96% of pairs. Ten phonon energies were 37% too low, largely as they leave out the ions beyond the cell.", "light": "Missed. All 16 energies were too low, by 0.45 eV on average (17%; DD-r²SCAN's missed by 12% and HISS's by 11%) and by up to 1.3 in ZnO, though changes over 0.2 eV within a host all had the right sign. Ten widths in GaN were within 11% on average, but their order was unreliable.", "cross_sections": "Missed badly. 30 of 44 got a value. The 16 that release under three times their relaxation energy were off by a median factor of 10, and by up to 10⁵. The other 14 were off by a median factor of about 6,000, and by up to 10¹⁰ or more, nearly all too low, as were all 7 at attractive centres.", "barriers": "Missed. The cross-sections' own had a value for only 11, which missed by 0.02 eV on average, or as much as their size. Of the 16 classical barriers on the curves, 8 were under 0.1 eV, and the rest were 0.12 to 2.3 eV. So a high barrier or a small cross-section here doesn't show that the real capture is slow."}, "known_error": "A random sample, of 69 levels of 25 defects, was repeated in HSE06 in a cell about twice as large, at one k-point. In gaps over 2 eV the levels moved by 0.3% of the gap on average, the relaxation energies by 1.5% of their mean and the barriers by 5% of theirs. In narrower gaps those were 1.3%, 7% and 27%, the last mostly in a few cases. Cross-sections typically moved under twofold, but at worst by over 10⁵ (in Ge). By the later, fuller set of those repeats, about one in nine distances between the minima, and one in seven Huang–Rhys factors, moved by 10% or more. Searching 26 crossings in all coordinates changed their barriers by about 20% of their mean, and lowered 5 by over 0.1 eV. In a small cell, VASP's HSE06 repeated 172 sums of the two relaxation energies to 0.3% of their mean in the wider gaps, and to 0.5% in the narrower. In one more it ended in another electronic state, and was 55% higher. A barrier that rests on an extended curve is rough. Searching 61 defects again, with three times the random moves, found a lower state at 7 of their 183 stable charges (4%).", "definitions": "Q is the mass-weighted distance along the straight line from the higher charge's minimum (x = 0) to the lower's (x = 1). A charge's relaxation energy is its energy at the other's structure above its own minimum. Its phonon energy is from the cell's curvature along Q about that minimum, and its Huang–Rhys factor counts the phonons in its relaxation. A barrier on the curves is the least classical energy at which the two states meet, with the carrier at its band's edge. Tunnelling or a crossing off the line can make a real activation energy far lower, and a repulsive centre's field adds to it. Marcus's is (released − λ)²/4λ, for the mean relaxation energy λ, where the two are within twofold. A capture is inverted if it releases more than the final charge's relaxation energy. Light's energies are vertical ones, between the level and that band's edge. They're given where they lie in the gap and both charges keep the carrier on the defect, and don't show that it glows. A width is at half height, for a Gaussian. It takes one vibration along the line for all those in the cell, and so is narrower than they would give wherever soft and stiff ones both take part. A cross-section is for direct capture by many phonons alone, into one final structure, and is the coefficient over √(3kT/m), with the density-of-states mass. It leaves out capture through excited or hydrogen-like states, other vibrations, Auger capture and light, so a real one can be far larger. The carrier is taken to be in its band, though many oxides trap holes by themselves. A host's atom between the sites, with an empty site beside it, has sometimes just swung aside by about 1 Å, with its bonds whole. A small v is a vacancy.", "notes_with_values_in_HSE06_unless_they_name_another_method": ["In this host HSE06 traps a hole with no defect, about 0.11 eV from its band's edge. So a defect binds one only by as much as its level is deeper than that.", "Some of these results are doubtful; see the notes after them."], "band_gap_eV": {"HSE06": 5.72, "DD-r²SCAN": 6.58, "HISS": 6.58, "r²SCAN": 4.59}, "level_above_valence_band_eV": {"HSE06": 5.21, "DD-r²SCAN": 5.73, "HISS": 5.98, "r²SCAN": 4.35}, "distance_between_the_minima_u½Å": {"HSE06": 4.45, "DD-r²SCAN": 4.69, "HISS": 4.59, "r²SCAN": 4.74}, "longest_move_of_an_atom_Å": {"HSE06": 0.4, "DD-r²SCAN": 0.43, "HISS": 0.42, "r²SCAN": 0.44}, "part_of_each_relaxation_energy_from_ions_beyond_the_cell_eV": 0.28, "states": [{"charge": 0, "net_spin_μB": 0, "structure_in_HSE06": "One Cu lies between the sites, with 5 O at 1.95 to 2.44 Å and 3 Hf at 2.49 to 2.77 Å. One Y lies on a 7-fold site of Hf, with 7 O at 2.16 to 2.33 Å. Those two atoms are 3.06 Å apart.", "relaxation_energy_eV": {"HSE06": 1.27, "DD-r²SCAN": 1.35, "HISS": 1.4, "r²SCAN": 1.19}, "phonon_energy_meV": {"HSE06": 21, "DD-r²SCAN": 21, "HISS": 22, "r²SCAN": 20}, "Huang_Rhys_factor": {"HSE06": 50.0, "DD-r²SCAN": 53.0, "HISS": 54.0, "r²SCAN": 49.0}}, {"charge": -1, "net_spin_μB": 1, "structure_in_HSE06": "One Cu lies between the sites, with 4 O at 1.94 to 2.42 Å and 4 Hf at 2.56 to 2.74 Å. One Y lies on a 7-fold site of Hf, with 7 O at 2.17 to 2.33 Å. Those two atoms are 3.38 Å apart.", "relaxation_is_a_rough_one_from_an_extended_curve_in": "HSE06, DD-r²SCAN, HISS and r²SCAN", "relaxation_energy_eV": {"HSE06": 1.02, "DD-r²SCAN": 1.13, "HISS": 1.16, "r²SCAN": 1.03}, "phonon_energy_meV": {"HSE06": 21, "DD-r²SCAN": 21, "HISS": 22, "r²SCAN": 19}, "Huang_Rhys_factor": {"HSE06": 39.0, "DD-r²SCAN": 44.0, "HISS": 44.0, "r²SCAN": 43.0}}], "electron_capture": {"reaction": "Y_Hf–Cu_i(0) + e⁻ → Y_Hf–Cu_i(-1)", "centre": "neutral", "energy_released_eV": {"HSE06": 0.51, "DD-r²SCAN": 0.85, "HISS": 0.6, "r²SCAN": 0.24}, "barrier_rests_on_an_extended_curve_in": "HSE06, DD-r²SCAN, HISS and r²SCAN", "barrier_on_the_curves_eV": {"HSE06": 0.09, "DD-r²SCAN": 0.02, "HISS": 0.09}, "Marcus's_barrier_eV": {"HSE06": 0.09, "DD-r²SCAN": 0.03, "HISS": 0.09, "r²SCAN": 0.17}, "absorbed_light_that_frees_the_carrier_eV": {"HSE06": 1.78, "DD-r²SCAN": 2.21, "HISS": 2.0, "r²SCAN": 1.43}, "doubts_on_the_cross_section": "A value over 2.7e-14 cm² passes what s-wave scattering allows at 300 K, so it only shows that the capture is very fast.", "direct_multiphonon_cross_section_at_300_K_cm²": {"HSE06": 3.2e-15, "DD-r²SCAN": 3.6e-14, "HISS": 2.8e-15, "r²SCAN": 1e-16}, "its_range_among_the_hybrids_in_decades": 1.1, "in_HSE06": {"coupling_eV_per_u½Å": 0.036, "coupling_taken_at": "Y_Hf–Cu_i(-1)", "Sommerfeld_factor_at_300_K": 1.0, "coefficient_at_300_K_cm³_per_s": 3e-08, "cross_section_cm²": {"150 K": 1.4e-15, "450 K": 4.7e-15}, "its_activation_energy_near_300_K_eV": 0.03}}, "hole_capture": {"reaction": "Y_Hf–Cu_i(-1) + h⁺ → Y_Hf–Cu_i(0)", "centre": "attractive", "energy_released_eV": {"HSE06": 5.21, "DD-r²SCAN": 5.73, "HISS": 5.98, "r²SCAN": 4.35}, "barrier_on_the_curves_eV": {"HSE06": "over 2.5", "DD-r²SCAN": "over 2.5", "HISS": "over 2.5", "r²SCAN": "over 2.5"}, "Marcus's_barrier_eV": {"HSE06": "over 2.5", "DD-r²SCAN": "over 2.5", "HISS": "over 2.5", "r²SCAN": 2.35}, "emitted_light_eV": {"HSE06": 3.94, "DD-r²SCAN": 4.37, "HISS": 4.58, "r²SCAN": 3.15}, "its_width_at_0_K_eV": {"HSE06": 0.49, "DD-r²SCAN": 0.49, "HISS": 0.5, "r²SCAN": 0.47}, "doubts_on_the_cross_section": "In HSE06 the capture releases over three times its relaxation energy, where one vibration gives far too little, and other routes usually take over. An attractive centre often captures much faster through its hydrogen-like states.", "direct_multiphonon_cross_section_at_300_K_cm²": {"HSE06": "under 1e-24", "DD-r²SCAN": "under 1e-24", "HISS": "under 1e-24", "r²SCAN": "under 1e-24"}, "in_HSE06": {"coupling_eV_per_u½Å": 0.0086, "coupling_taken_at": "Y_Hf–Cu_i(-1)", "Sommerfeld_factor_at_300_K": 15.0}}, "agreement_between_methods": {"the_level_lies": {"in the gap's upper half": "HSE06, DD-r²SCAN, HISS and r²SCAN"}, "the_lower_barrier_on_the_curves_is": {"the electron's": "HSE06, DD-r²SCAN, HISS and r²SCAN"}, "the_electron's_capture_is": {"not inverted": "HSE06, DD-r²SCAN, HISS and r²SCAN"}, "the_hole's_capture_is": {"inverted": "HSE06, DD-r²SCAN, HISS and r²SCAN"}, "range_of_λ_among_the_hybrids_as_percent_of_its_mean": 11}, "atoms_in_HSE06": {"orbital_that_takes_the_carrier": "By Löwdin's projections at x = 0.5 and one k-point, which can make like atoms differ, it has 21% on Hf1 (mostly d), 16% on Hf3 (mostly d), 14% on Cu1 (mostly s) and 8% on Hf4 (mostly d), and 5% on the half of the atoms that is furthest from the defect.", "bonds_and_near_distances_that_change_most_Å_from_0_to_-1": ["O5–Cu1 2.215 → 2.669", "O11–Cu1 2.743 → 2.418", "Hf3–Cu1 2.962 → 2.698", "O10–Cu1 2.445 → 2.686", "O3–Cu1 2.049 → 2.193", "Hf5–O3 2.195 → 2.096"], "columns": "atom | place at x = 0, in Å from the defect's middle | move to x = 1, in Å | moments at x = 0 and 1, in μB | Bader charges likewise", "nearest_atoms": ["Cu1 | 0.87 -1.03 0.72 | 0.17 -0.10 0.35 | 0.00 0.21 | 0.63 0.30", "Y1 | -0.87 1.03 -0.72 | 0.01 -0.02 -0.01 | 0.00 0.00 | 2.26 2.26", "O1 | -0.20 0.45 1.41 | 0.05 -0.07 -0.06 | 0.00 0.00 | -1.35 -1.35", "O2 | 0.38 -2.29 2.17 | -0.14 -0.15 0.15 | 0.00 0.07 | -1.35 -1.33", "O3 | 2.68 -0.18 0.26 | 0.09 0.10 -0.03 | 0.00 0.07 | -1.39 -1.40", "O4 | 0.98 2.09 -0.36 | -0.01 0.03 0.00 | 0.00 0.00 | -1.37 -1.37", "O5 | 0.40 -0.66 -1.41 | -0.03 0.03 -0.05 | 0.00 0.01 | -1.36 -1.37", "O6 | -1.57 2.53 -2.20 | 0.00 0.00 0.00 | 0.00 0.00 | -1.41 -1.42", "O7 | -2.51 -0.19 0.35 | 0.00 0.00 0.00 | 0.00 0.00 | -1.41 -1.42", "O8 | -2.02 2.62 0.52 | 0.01 -0.01 0.00 | 0.00 0.00 | -1.41 -1.41", "O9 | -2.02 -0.11 -2.39 | -0.02 0.00 -0.01 | 0.00 0.00 | -1.42 -1.42", "O10 | 0.92 -3.17 -0.47 | 0.03 -0.10 -0.08 | 0.00 0.04 | -1.36 -1.36", "Hf1 | 2.16 -1.69 -1.31 | -0.07 0.04 0.10 | 0.00 0.18 | 2.69 2.61", "Hf2 | -1.44 -1.17 1.97 | 0.00 -0.01 0.00 | 0.00 0.01 | 2.72 2.71", "O11 | 2.26 -0.05 2.87 | -0.02 0.00 0.00 | 0.00 0.01 | -1.42 -1.42", "Hf3 | 1.64 -3.80 1.43 | -0.01 0.06 -0.05 | 0.00 0.14 | 2.76 2.65", "Hf4 | 3.84 -1.19 1.90 | -0.02 -0.01 -0.03 | 0.00 0.07 | 2.77 2.72", "Hf5 | 4.26 0.98 -0.71 | 0.03 0.01 -0.02 | 0.00 0.02 | 2.77 2.76"]}, "curves_in_HSE06": {"columns": "x | Q in u½Å | the cell's energy in eV above its own minimum, of Y_Hf–Cu_i(0) | of Y_Hf–Cu_i(-1). Brackets mark a point that the curve leaves out, as one charge's electrons are changing their state there or before it, and a dash one that wasn't obtained.", "points": ["-1.28 | -5.68 | 2.679 | (3.257)", "-1.01 | -4.48 | 1.459 | (2.053)", "-0.71 | -3.16 | 0.643 | (1.251)", "-0.37 | -1.66 | 0.159 | (0.779)", "0.00 | 0.00 | 0.000 | (0.600)", "0.25 | 1.11 | 0.064 | 0.450", "0.50 | 2.22 | 0.251 | 0.225", "0.75 | 3.33 | 0.557 | 0.061", "1.00 | 4.45 | 0.987 | 0.000", "1.38 | 6.16 | 1.905 | 0.166", "1.72 | 7.66 | 2.984 | 0.619", "2.07 | 9.18 | 4.367 | 1.415", "2.42 | 10.74 | 6.094 | 2.614"]}, "host_crystal": {"primitive_cell_Å": ["5.1136 0.0000 -0.0068", "0.0000 5.1816 0.0000", "-0.8647 0.0000 5.2237"], "supercell_matrix": [[-1, 2, -1], [1, 2, 1], [2, -1, -1]], "nearest_image_Å": 12.4, "means_over_directions_in_r²SCAN": {"optical_permittivity": 4.55, "static_permittivity": 17.6, "mean_longitudinal_optical_phonon_meV": 83}, "masses_of_one_band_and_valley_in_HSE06": {"electron": {"density_of_states": 1.6, "harmonic_mean": 1.3}, "hole": {"density_of_states": 3.1, "harmonic_mean": 2.7}}}, "notes_on_the_results": {"notes_with_values_in_HSE06_unless_they_name_another_method": ["Y_Hf–Cu_i(-1) is never the lowest charge (a negative U), by at least 0.17 eV: 0 and -2 are equal at 5.04 eV from the valence band's edge."]}, "run_times": ["HSE06 relaxation and search for lower electronic states in our DFT code, 3 runs (145 atoms): 37 to 53 s each on one H100.", "HSE06 in our DFT code: both charges' relaxations, the points of both curves, and the searches for lower electronic states (145 atoms): 260 s on one H100.", "HSE06 relaxation of the perfect supercell, and band edges in the primitive cell, in our DFT code (144 atoms): 19 s on one H200.", "HSE06 electron–phonon couplings with the band edges in our DFT code (145 atoms): 137 s on one H100.", "DD-r²SCAN in our DFT code: both charges' relaxations, the points of both curves, and the searches for lower electronic states (145 atoms): 311 s on one H100.", "DD-r²SCAN relaxation of the perfect supercell, and band edges in the primitive cell, in our DFT code (144 atoms): 17 s on one H200.", "HISS in our DFT code: both charges' relaxations, the points of both curves, and the searches for lower electronic states (145 atoms): 307 s on one H100.", "HISS relaxation of the perfect supercell, and band edges in the primitive cell, in our DFT code (144 atoms): 49 s on one H200.", "r²SCAN in our DFT code: both charges' relaxations, the points of both curves, and the searches for lower electronic states (145 atoms): 1,627 s on 32 vCPUs (AMD EPYC 9755).", "r²SCAN relaxation of the perfect supercell, and band edges in the primitive cell, in our DFT code (144 atoms): 20 s on 32 vCPUs (AMD EPYC)."]}